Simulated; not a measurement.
{"what": "the Ge 2p and O 1s XPS lines at a defect", "defect": "a vacancy of O", "place": "1.5 Å into the amorphous GeO₂ from interface 1, Ge(001) under GeO₂", "stack": "GeO₂ on Ge(001)", "model": "The clean cell has 193 atoms and is 11.4 × 11.4 Å in the plane. It repeats 18 Å of Ge and 11 Å of amorphous GeO₂, with no vacuum. In the plane the Ge has r²SCAN's lattice constant (a = 5.677 Å). The film is one small, fully bonded network of about 3.6 g/cm³, which stands in for the glass. The channel's atoms with one, two and three bonds to O number 4, 4 and 0 at interface 1, and 1, 4 and 3 at interface 2. The cell is one of 48 networks that were annealed by switching bonds under a model of springs, with six H atoms on chosen sorts of site. The learned potential PET-MAD relaxed the lowest, and r²SCAN chose among eight for a low energy, a clean gap, a small field in the channel and a usual density. The cell was aged until 47 anneals and pushes with PET-MAD proposed nothing that r²SCAN put 0.01 eV lower. r²SCAN then relaxed its atoms and its period. A real interface has many local structures, and this is only one.", "method": "XPS binding energies by ΔSCF in VASP 6.6.1, with plane waves to 420 eV and PAW potentials, in the screened hybrid HSE06, the meta-GGA r²SCAN and the GGA PBEsol, each self-consistent. A binding energy is the total energy with one core electron taken from one atom, less the ground state's, with the atoms held. The valence electrons relax about the hole. The hole is spherical and has no spin, and the other core electrons are frozen, so there are no multiplets, spin–orbit splittings, satellites or widths. The structures were relaxed beforehand in our DFT code's HSE06. The runs have the one k-point (¼, ¼, ¼). The electron leaves the cell, and the hole's periodic images are removed by this study's own solution of Komsa and Pasquarello's model, with the layers' calculated optical permittivities. That leaves a lone hole at its nearest interface, with the thick layer on each side going on for ever, and with any layer of under 8.5 Å between them as it is. No layer has free carriers. The defect has the lowest form that a search found near its site, from starts that were built by rule or proposed by learned potentials. It's named as it was built, and its bonds show what it became. Only a few of the added and near atoms have a hole. Most near ones were picked for a bond to an added atom or for the largest change of their potential in our DFT code, so they aren't typical. Each charge has the spin that a search for lower electronic states found in our DFT code, and keeps it with the hole. Of the charges that stayed at the defect, those given are up to three that HSE06 has lowest as the Fermi level crosses the gap of Ge, with the one at its top, and the neutral one of a bare O vacancy. None under −4 was tried, and those over +4 only for some impurities and added protons. The defect's own images are removed by that model too, with static permittivities, and its cell is lined up with the clean stack at the far atoms. The PAW files are Ge_d_GW, H and O. VASP's warning from BRMIX comes once, as a charged cell's run starts from neutral atoms' densities, and is harmless there. Where mixing didn't settle, a run went on by direct minimisation, and any error from FEXCP is that first try's.", "known_errors": "Against measurements, this study's HSE06 values (r²SCAN's at metals) were off on average by 0.32 eV (28.4%) in 55 shifts of atoms at interfaces or defects (with the right sign in 50 of the 51 of 0.3 eV or more), 0.33 eV (12.1%) in 16 shifts between layers (with the right sign in 16 of the 16 of 0.3 eV or more) and 0.42 eV (42% of a typical shift of 1 eV) in 38 lines counted from another element's or from a metal's Fermi level. Our marks are 25% with nine right signs in ten for each of the first two groups, and 0.5 eV for the third. By those, the first misses. Without GeO₂'s values, whose miss led us to change Ge's PAW file, the first group was 0.29 eV (26.6%) off, and the first misses. 49 more measured values have no calculated one. A measured peak's assignment to a bonding is itself often inferred, and some were measured on another shell, as Ga's and Ge's 3d. Of the shifts in the first two groups, Ge's 5 were 0.70 eV (39%) off, too small; O's 12 were 0.50 eV (32.1%) off. As a test of the frozen core, HSE06's shifts between gas molecules were set against all-electron ΔSCF in PySCF: Ge 2p was, on average over 4 shifts, 0.04 eV (1%) too large; O 1s was, on average over 15 shifts, 0.02 eV (1%) off. In r²SCAN, a cell of twice the area moved six shifts in three clean stacks by up to 0.04 eV (4% of a shift of 1 eV), and a 4 × 4 mesh of k-points by up to 0.01. A shift between two layers includes this model's interface dipole. Its error can only be judged from the band offsets, which have the functional's own error too. In our DFT code's HSE06 its barrier for holes from Ge into amorphous GeO₂, as a mean over its interfaces, is 0.64 eV (16%) under the median of 3 laboratories' measurements, which span 0.9 eV. Over this study's defects the size checks average 0.02, 0.03 and 0.07 eV at charges 0, ±1 and ±2 (about 9, 3 and 6% of the initial-state changes), though far-reaching forms have none. At ±3 and ±4, where few have one, the correction for the defect's images averages 0.4 eV (25%). No higher charge has one, so those are the least sure. ", "notes": ["A hole and its periodic images can pull an empty level under the filled ones, and the lowest state then has electrons in that level, which sudden photoemission need not put there. Where that happened or was likely, or the run didn't settle, the value is instead that of the state which direct minimisation reaches from the ground state's orbitals, with no empty bands, of which VASP warns. That is so in HSE06 and r²SCAN for Ge125 in the clean stack, and in PBEsol for Ge124 in the clean stack and O166 in the clean stack.", "No value is given where the hole pulls an empty level under the filled ones, and draws electrons into it, which sudden photoemission need not do. That is so in PBEsol for Ge125 in the clean stack."], "conventions": "A shift is positive where the binding energy is higher, and counts from a layer's mean line in the clean stack: Ge 2p from that of the Ge and O 1s from that of the amorphous GeO₂. A mean line is that of the layer's regular inner atoms, with their mean initial state and the mean screening of up to three of them. A shift's initial-state part is that of the core's Kohn–Sham level in the ground state, and its final-state part is the rest, which comes from how the hole is screened. Each binding energy is calculated as a difference from the same line in a gas, and put on an absolute scale by the measured O 1s at 539.9 eV in H₂O (as given in Huang, J. Chem. Theory Comput., 20, 7990, 2024). A shift uses no measured value. The valence edge of Ge is its bulk's, at the layer's middle in the clean stack, in each functional's own bands, and a crystal's includes spin–orbit coupling. Its distance from this cell's last filled level is our DFT code's, with r²SCAN's for PBEsol. A measurement from the Fermi level is higher by that level's height over the edge. An IAO charge is an atom's charge in our DFT code's intrinsic atomic orbitals, in HSE06, without the hole. Atoms keep their numbers in the clean stack. A depth counts from the plane that divides two layers, which an interface's own atoms can lie on either side of. Both interfaces are Ge(001) under GeO₂. Added atoms follow the last. A change is an atom's binding energy with the defect, less its own in the clean stack. Places in Å count from the defect's centre, with z across the layers. A size check is what a cell of twice the area, relaxed again, would add to a line's initial-state part, going by the potential at that atom in our DFT code's HSE06. The values don't include it.", "mean_lines_of_the_clean_stack": [{"line": "Ge 2p", "layer": "Ge", "inner_atoms": 65, "of_which_a_hole_counts_in_the_mean": 1, "shift_eV": "the zero", "Ge 2p binding energy from the valence edge of Ge, less that of gaseous GeH₄ from the vacuum, eV": {"HSE06": -7.53, "r²SCAN": -7.45, "PBEsol": -7.22}, "standard_deviation_of_their_initial_state_shifts_in_PBEsol_eV": 0.04, "slope_of_the_layer's_initial_state_shifts_along_z_in_PBEsol_eV_per_nm": -0.03, "part of the line that is screening by the other layers, in the continuum model, eV": 0.02}, {"line": "Ge 2p", "layer": "amorphous GeO₂", "inner_atoms": 11, "of_which_a_hole_counts_in_the_mean": 3, "shift_eV": {"HSE06": 2.38, "r²SCAN": 2.33, "PBEsol": 2.14}, "Ge 2p binding energy from the valence edge of Ge, less that of gaseous GeH₄ from the vacuum, eV": {"HSE06": -5.15, "r²SCAN": -5.12, "PBEsol": -5.09}, "standard_deviation_of_their_initial_state_shifts_in_PBEsol_eV": 0.16, "slope_of_the_layer's_initial_state_shifts_along_z_in_PBEsol_eV_per_nm": -0.06, "part of the line that is screening by the other layers, in the continuum model, eV": -0.22}, {"line": "O 1s", "layer": "amorphous GeO₂", "inner_atoms": 24, "of_which_a_hole_counts_in_the_mean": 3, "shift_eV": "the zero", "O 1s binding energy from the valence edge of Ge, eV": {"HSE06": 531.34, "r²SCAN": 531.52, "PBEsol": 531.73}, "standard_deviation_of_their_initial_state_shifts_in_PBEsol_eV": 0.15, "slope_of_the_layer's_initial_state_shifts_along_z_in_PBEsol_eV_per_nm": -0.06, "part of the line that is screening by the other layers, in the continuum model, eV": -0.24}], "the_same_atoms_in_the_clean_stack": [{"atom": "Ge118", "place": "3.2 Å into the amorphous GeO₂ from interface 1", "bonds_angstrom": {"O134": 1.729, "O172": 1.734, "O135": 1.735, "O139": 1.742}, "iao_charge": 1.67, "Ge 2p shift, eV": {"HSE06": 2.06, "r²SCAN": 2.02, "PBEsol": 1.83}, "parts_of_PBEsol's_shift_eV": {"initial_state": 0.07, "final_state": 1.76}}, {"atom": "Ge97", "place": "0.6 Å into the amorphous GeO₂ from interface 1", "bonds_angstrom": {"O134": 1.767, "O183": 1.776, "Ge93": 2.437, "Ge92": 2.459}, "iao_charge": 0.93, "Ge 2p shift, eV": {"HSE06": 0.94, "r²SCAN": 0.92, "PBEsol": 0.82}, "parts_of_PBEsol's_shift_eV": {"initial_state": 0.13, "final_state": 0.69}}, {"atom": "O172", "place": "4.1 Å into the amorphous GeO₂ from interface 1", "bonds_angstrom": {"Ge118": 1.734, "Ge124": 1.737}, "bond_angles_degrees": [128], "iao_charge": -0.82, "O 1s shift, eV": {"HSE06": -0.02, "r²SCAN": -0.01, "PBEsol": 0.0}, "parts_of_PBEsol's_shift_eV": {"initial_state": 0.0, "final_state": 0.0}}], "with_the_defect": [{"charge": "0", "net_spin_moment_mu_B": 0, "Fermi levels at which our DFT code's HSE06 has it lowest of the charges that stayed at the defect, in eV over the valence edge of Ge where that layer comes nearest, in a gap of 0.67 eV": [0.0, 0.67], "place": "1.5 Å into the amorphous GeO₂ from interface 1", "new_bonds_angstrom": {"Ge97–Ge118": 2.51}, "atoms_with_a_hole": [{"atom": "Ge118", "which": "1.4 Å from the defect's centre", "place": "2.9 Å into the amorphous GeO₂ from interface 1", "bonds_angstrom": {"O135": 1.754, "O172": 1.755, "O139": 1.766, "Ge97": 2.506}, "iao_charge": 1.29, "Ge 2p shift, eV": {"HSE06": 1.4, "r²SCAN": 1.35, "PBEsol": 1.21}, "parts_of_PBEsol's_shift_eV": {"initial_state": 0.09, "final_state": 1.12}, "change_eV": {"HSE06": -0.66, "r²SCAN": -0.67, "PBEsol": -0.63}, "parts_of_PBEsol's_change_eV": {"initial_state": 0.02, "final_state": -0.65}, "size_check_eV": 0.0}, {"atom": "Ge97", "which": "1.5 Å from the defect's centre", "place": "0.9 Å into the amorphous GeO₂ from interface 1", "bonds_angstrom": {"O183": 1.786, "Ge93": 2.471, "Ge92": 2.486, "Ge118": 2.506}, "iao_charge": 0.46, "Ge 2p shift, eV": {"HSE06": 0.8, "r²SCAN": 0.76, "PBEsol": 0.68}, "parts_of_PBEsol's_shift_eV": {"initial_state": 0.29, "final_state": 0.39}, "change_eV": {"HSE06": -0.15, "r²SCAN": -0.16, "PBEsol": -0.14}, "parts_of_PBEsol's_change_eV": {"initial_state": 0.15, "final_state": -0.29}, "size_check_eV": 0.01}, {"atom": "O172", "which": "2.7 Å from the defect's centre", "place": "4.0 Å into the amorphous GeO₂ from interface 1", "bonds_angstrom": {"Ge124": 1.729, "Ge118": 1.755}, "bond_angles_degrees": [129], "iao_charge": -0.82, "O 1s shift, eV": {"HSE06": -0.53, "r²SCAN": -0.51, "PBEsol": -0.49}, "parts_of_PBEsol's_shift_eV": {"initial_state": -0.19, "final_state": -0.3}, "change_eV": {"HSE06": -0.51, "r²SCAN": -0.5, "PBEsol": -0.49}, "parts_of_PBEsol's_change_eV": {"initial_state": -0.19, "final_state": -0.3}, "size_check_eV": 0.0}], "near_atoms_angstrom": {"Ge118": [0.13, 0.2, 1.35], "Ge97": [0.66, -1.22, -0.64], "O135": [-1.03, 1.51, 1.48], "O139": [1.68, 0.85, 1.9], "O172": [-0.39, -1.0, 2.52], "O183": [1.58, -2.41, 0.32], "Ge93": [1.96, 0.12, -2.27], "O158": [-1.42, 2.67, -0.99], "O141": [-2.87, -1.32, 0.45], "Ge92": [-1.01, -2.55, -1.91], "Ge115": [-1.32, 3.04, 0.72], "H98": [2.89, 1.03, -1.46], "Ge82": [0.53, 1.59, -3.64], "O145": [-1.87, -3.58, -0.67], "Ge90": [-0.65, 3.36, -2.42], "Ge124": [0.48, -1.68, 3.85], "Ge112": [2.61, 2.06, 2.74]}, "PBEsol's initial-state changes of the near atoms' lines, with no hole, eV": {"Ge118 2p": 0.02, "Ge97 2p": 0.15, "O135 1s": -0.08, "O139 1s": -0.12, "O172 1s": -0.19, "O183 1s": -0.09, "Ge93 2p": 0.04, "O158 1s": -0.02, "O141 1s": 0.06, "Ge92 2p": 0.06, "Ge115 2p": -0.02, "Ge82 2p": -0.02, "O145 1s": -0.01, "Ge90 2p": -0.04, "Ge124 2p": -0.1, "Ge112 2p": -0.05}}], "agreement_of_the_functionals_on_the_changes": {"margin": 0.1, "all methods": {"on_each_atom's_sign": {"agree": 3, "disagree": 0}, "on_each_pair's_order": {"agree": 3, "disagree": 0}}, "r²SCAN against HSE06": {"on_each_atom's_sign": {"agree": 3, "disagree": 0}, "on_each_pair's_order": {"agree": 3, "disagree": 0}, "mean_difference": -0.00333, "mean_absolute_difference_as_percent_of_the_mean_size": 2.3, "mean_absolute_difference_in_changes_between_atoms_as_percent_of_their_mean_size": 3.9}, "PBEsol against HSE06": {"on_each_atom's_sign": {"agree": 3, "disagree": 0}, "on_each_pair's_order": {"agree": 3, "disagree": 0}, "mean_difference": 0.02, "mean_absolute_difference_as_percent_of_the_mean_size": 4.5, "mean_absolute_difference_in_changes_between_atoms_as_percent_of_their_mean_size": 3.9}}, "median minutes for one hole on 32 CPUs, with each functional starting from the last one's orbitals": {"PBEsol": 7.4, "r²SCAN": 10.5, "HSE06": 64.9}, "run_times": ["single points of the ground state in VASP, in PBEsol, then r²SCAN, then HSE06, 2 runs (192 to 193 atoms): 5,664 to 6,441 s each on 32 vCPUs (AMD EPYC).", "single points with a core hole in VASP, in PBEsol, then r²SCAN, then HSE06, 13 runs (192 to 193 atoms): 3,112 to 19,117 s each on 32 vCPUs (AMD EPYC, Intel Xeon).", "single points in VASP, with no result as it passed its time limit: 43,204 s on 32 vCPUs (AMD EPYC).", "single points with a core hole and no empty bands in VASP, from PBEsol's ground state, in PBEsol, then r²SCAN, then HSE06, 2 runs (193 atoms): 17,667 to 20,409 s each on 32 vCPUs (AMD EPYC).", "single points with a core hole and no empty bands in VASP, from PBEsol's ground state, in PBEsol, 2 runs (193 atoms): 688 to 823 s each on 32 vCPUs (AMD EPYC)."]}